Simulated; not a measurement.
{"formula": "Am3O4Br", "space_group": "Cmcm", "property": "band gap", "method": {"name": "HSE06, without phonons or spin–orbit coupling", "program": "our DFT code", "known_error": "We have no test on such magnets, and in our tests on four magnetic dioxides of actinides HSE06 missed the measured gap by 0.3 eV on average."}, "notes": ["The least direct gap is taken within one spin.", "With americium this gap may depend on the code: in our one test, of its diiodide, VASP's was 0.4 eV narrower than our DFT code's.", "HSE06 with spin–orbit coupling isn't set up here for magnets.", "Spin–orbit coupling, which is left out, splits a partly filled f shell, and may change this gap markedly.", "Coordinates of k are in the reciprocal axes of the conventional cell.", "The remaining notes are on the crystal's structure and ground state.", "Nearly all the compounds of Am from which the hull is built are copies of like elements' compounds, so a missing competing phase is likelier than usual.", "A partly filled 5f shell has several states in r²SCAN, and a calculation can end in one that is up to 0.1 eV per atom above the lowest, with another gap and another ranking of the magnetic orders. In our tests against measurement, r²SCAN bound trivalent americium too weakly, by about 0.8 eV for each Am atom, and tetravalent by 0.4. So it can make americium divalent where it really isn't.", "The ground state's moments on americium are the spins alone, without the orbital moments that spin–orbit coupling brings. In trivalent americium, the usual kind, the orbital moment cancels the spin, so americium may really have no moment.", "r²SCAN puts the filled 5f levels of americium too high and the empty ones too low, so the real gap may be much wider than r²SCAN's, as it was by 1.5 to 2 eV in our tests of three dioxides.", "The ground state's two gaps alone don't show whether spin–orbit coupling has inverted the bands.", "r²SCAN can choose the wrong magnetic order, or give one to a crystal that really has none."], "values": {"band_gap_eV": 2.58, "gap_type": "indirect", "valence_top_at": "zone-boundary point k = (0.5, 0.5, 0)", "conduction_bottom_at": "Γ", "least_direct_gap_eV": 2.61, "least_direct_gap_at": "Γ", "band_gap_with_spin_orbit_eV": null}, "structure": {"cell": {"a": 4.213, "b": 12.106, "c": 11.848}, "sites": [["Am", "4c", 0, 0.3729, 0.25], ["Am", "8f", 0, 0.3258, 0.5983], ["O", "4c", 0, 0.5651, 0.25], ["O", "4c", 0, 0.8046, 0.25], ["O", "8f", 0, 0.2645, 0.087], ["Br", "4a", 0, 0, 0]], "relaxed_in": "r²SCAN", "starting_structure": "a guess, made by putting other elements into another crystal's structure, with its cell estimated from like compounds, by learned potentials and a fit to DFT's volumes"}, "ground_state": {"method": "r²SCAN", "program": "our DFT code", "energy_above_hull_meV_per_atom": 0, "band_gap_eV": 0.33, "band_gap_with_spin_orbit_eV": 0.08, "magnetic_order": "ferromagnetic"}, "notes_on_the_results": {"notes": ["Both edges belong to the majority spin."]}, "run_times": {"this_property": ["Our DFT code, HSE06 single point with band energies, 2 runs (16 atoms, 24 k-points, bands at 6 k-points, spin-polarised): 3.6 to 5.9 min each on 16 vCPUs (AMD EPYC).", "Our DFT code, PBEsol+U single point, 2 runs (16 atoms, 12 k-points, spin-polarised): 19 to 27 s each on 4 vCPUs (Intel Xeon).", "Our DFT code, PBEsol+U search for the lowest filling of the orbitals (16 atoms, 12 k-points, spin-polarised, light settings): 11 min on 4 vCPUs (Intel Xeon).", "Together these used 3.3 vCPU-hours."]}}